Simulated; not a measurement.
{"layers_of": "N", "formula": "N", "series": "Only the coverage changes.", "face": "θ-CuAl₂(101)", "about": "Part of a network of reactions for the thermal atomic layer deposition of CuAl2 on itself. The slab was cut from the crystal at rev-vdW-DF2's lattice (a = 6.044, c = 4.870 Å), and is 6.3 Å thick, with its lowest 42% of atoms held and Al and Cu outermost. In rev-vdW-DF2 its surface energy is 20% above that of the lowest face that was tried, (001), at chemical potentials midway between those of the film's equilibria with its two neighbouring solids. In rev-vdW-DF2's tests of this slab with Cl, CO and an adatom, a finer k-mesh than the energies' moved an energy of adsorption by up to 0.03 eV (2.5%), a wider cell (where the site was the same) by 0.01 eV (1.1%), and more held layers by 0.11 eV (10.4%), where the percentages are of those energies' mean size. By rev-vdW-DF2's static energies this ending would take up more Al even at the film's Al-poor limit, so a lone fragment here binds to a face that would probably be partly covered. The film is taken to be this form of the crystal, though it may grow in another, or be amorphous.", "method": "Plane-wave PAW DFT in our DFT code. rev-vdW-DF2 made the structures and vibrations, from starts that learned potentials proposed, and r²SCAN+rVV10, optB88-vdW and RPBE are single points on those structures. optB88-vdW is close kin to rev-vdW-DF2, so their agreement shows little. RPBE has no dispersion, so it binds large fragments too weakly, to the slab and to each other. A star marks what is adsorbed. Energies are electronic, with no zero-point energy unless they say so. PET-MAD ran with D3 dispersion. The slab is Al48Cu24, with its lowest 30 atoms held, in a cell of 1.41 nm² by 22.5 Å, with a dipole correction. Its k-mesh is 2×2 shifted for structures and 3×3 shifted for energies, which are extrapolated from a Gaussian smearing of 0.2 eV. Each energy had a search for lower electronic states. rev-vdW-DF2's also tested for a magnet, and the other methods have spin only where it found one. Each layer is the lowest that was found with every copy whole and touching the slab, and with no atom of the slab over about 1.8 Å from its site. It has to repeat with the cell, so an order that doesn't fit is missed. Copies may not come within bonding distance, of about 1.25 single bonds, except by metal, Si or B atoms, or as bare P. Nothing here tests a layer against breaking up, or against a compound of the film.", "known_errors": ["Against 9 binding energies of H, O and small molecules on Ru, Rh and Ir, derived from measurements, the mean absolute error was 0.33 eV (29% of the mean size) in rev-vdW-DF2, 0.49 (43%) in r²SCAN+rVV10, 0.33 (29%) in optB88-vdW and 0.29 (25%) in RPBE. In rev-vdW-DF2, all of them were too strong. RPBE's error is mostly that of NH₃ and two alkanes, which it binds too weakly or not at all. In rev-vdW-DF2, 7 differences between them of over 0.2 eV (0.61 on average) were 25% off, and 100% had the right sign. So rev-vdW-DF2 missed our pass mark (0.2 eV and 25%, with differences under 50% off and 85% right in sign). Trends between faces are barely tested. No measured case had a halogen, a precursor or a large ligand, or was on Mo or a compound.", "Against the 7 densest layers seen in vacuum on Ru and Rh, the mean absolute error was 0.10 of a layer (17% of the mean size) in rev-vdW-DF2, 0.14 (23%) in r²SCAN+rVV10, 0.10 (17%) in optB88-vdW and 0.08 (14%) in RPBE. Ours end where one more molecule binds by under 30 kT, partly at assumed temperatures, and Cl's and Br's were 56% and 31% too dense in rev-vdW-DF2, though slow sticking may limit the measured ones. Against 2 measured falls of binding with coverage on Ru, the mean absolute error was 0.18 eV (41% of the mean size) in rev-vdW-DF2, 0.15 (34%) in r²SCAN+rVV10, 0.18 (40%) in optB88-vdW and 0.07 (16%) in RPBE. So rev-vdW-DF2 met our pass mark (20% in the layers, and 0.2 eV and 50% in the falls). No measured case was of a large ligand, or on Mo or a compound.", "For 42 random fragments and faces, a search twice as long from another seed differed by 0.010 eV a copy on average over 216 counts (4% of their mean change with coverage), and 0.24 at worst, where no atom of the slab had moved by over 0.8 Å. Where one had, it was 0.037 eV a copy on average over 69 counts (11% of their mean change with coverage), and 0.23 at worst.", "In 54 random cases with no spin in the narrower cells, VASP's r²SCAN+rVV10 gave the changes in a copy's mean energy with coverage within 0.011 eV of this program's on average (2.4% of their mean size), and 0.05 eV at worst."], "search": "At each count the learned potential PET-MAD began 64 to 112 relaxations, of ordered and random arrangements and of changes to the lowest. Another learned potential also ranked the lowest, with short anneals. DFT relaxed up to 4 of each count, and a lower one may exist.", "reaction": "½ N2(g) → N*", "how_to_read": "A further copy's energy is the mean for those added since the row before. Structures have z from the clean slab's highest atom. Only the last listed copy vibrates, with everything else still, and it needn't be a typical one.", "clean_face_in_rev-vdW-DF2": {"sides_Å": [[12.09, 0.0], [-3.02, 11.64]], "repeats_of_its_smallest_cell": 6, "work_function_eV": 4.6, "highest_atoms_Å": "Cu -0.02 5.92 -2.20; Cu 6.03 5.92 -2.20; Cu 3.01 2.04 -2.20; Cu 9.05 2.04 -2.20; Cu 9.05 9.81 -2.20; Cu 3.01 9.81 -2.20; Al 10.03 4.37 -1.84; Al 3.99 4.37 -1.84; Al 0.96 0.49 -1.84; Al 7.01 0.49 -1.84; Al 7.01 8.26 -1.84; Al 0.96 8.26 -1.84; Al 2.02 5.88 -0.70; Al 8.06 5.88 -0.70; Al 5.04 2.00 -0.70; Al 11.09 1.99 -0.70; Al -1.00 9.76 -0.70; Al 5.04 9.76 -0.70; Cu 0.02 4.31 -0.32; Cu 6.06 4.31 -0.31; Cu 3.04 0.43 -0.31; Cu 9.08 0.42 -0.32; Cu 9.08 8.19 -0.32; Cu 3.04 8.19 -0.32; Al 4.68 6.40 0.00; Al -1.36 6.40 0.00; Al 7.71 2.52 0.00; Al 1.66 2.52 0.00; Al 1.66 10.29 0.00; Al 7.71 10.28 0.00"}, "layers": [{"copies": 1, "per_nm²": 0.7, "each_further_copy_eV": {"rev-vdW-DF2": -1.28, "r²SCAN+rVV10": -1.3, "optB88-vdW": -1.42, "RPBE": -0.67, "range": "0.75 eV, 64% of their mean size (0.14 eV without RPBE)", "signs": "agree"}, "in_rev-vdW-DF2": {"copies_by_their_bonds": {"N to 4 Al": 1}, "bonds_to_the_slab_Å": {"N–Al": "1.90 to 1.94"}, "mean_bader_charge_e": -2.45, "work_function_eV": 4.55, "largest_move_of_a_slab_atom_Å": 0.82, "the_last_copy's_wavenumbers_cm-1": "373 522 571", "structure_Å": "N 0.14 8.69 -0.24"}}, {"copies": 3, "per_nm²": 2.1, "mean_of_all_copies_eV": {"rev-vdW-DF2": -1.13, "r²SCAN+rVV10": -1.15, "optB88-vdW": -1.27, "RPBE": -0.53}, "in_rev-vdW-DF2": {"copies_by_their_bonds": {"N to 4 Al": 2, "N to 3 Al and 1 Cu": 1}, "bonds_to_the_slab_Å": {"N–Al": "1.83 to 1.94", "N–Cu": "2.28"}, "to_the_nearest_other_copy_Å": "5.08 to 5.27", "mean_bader_charge_e": -2.37, "work_function_eV": 4.49, "largest_move_of_a_slab_atom_Å": 0.88, "the_last_copy_is_bonded": "N to 4 Al", "the_last_copy's_wavenumbers_cm-1": "391 553 572", "structure_Å": "N -0.52 8.39 -0.23; N 6.18 0.99 -0.27; N 6.31 8.65 -0.27"}}, {"copies": 6, "per_nm²": 4.3, "mean_of_all_copies_eV": {"rev-vdW-DF2": -1.17, "r²SCAN+rVV10": -1.2, "optB88-vdW": -1.33, "RPBE": -0.5}, "in_rev-vdW-DF2": {"copies_by_their_bonds": {"N to 4 Al": 6}, "bonds_to_the_slab_Å": {"N–Al": "1.85 to 2.01"}, "to_the_nearest_other_copy_Å": "2.76 to 5.02", "copies_under_a_slab_atom": 4, "mean_bader_charge_e": -2.42, "work_function_eV": 4.39, "largest_move_of_a_slab_atom_Å": 0.98, "the_last_copy's_wavenumbers_cm-1": "346 564 625", "structure_Å": "N 6.18 8.80 -0.23; N 0.14 8.80 -0.23; N 2.30 4.30 -0.71; N 8.35 4.30 -0.71; N 0.67 2.10 -1.04; N 6.71 2.10 -1.04"}}, {"copies": 9, "per_nm²": 6.4, "mean_of_all_copies_eV": {"rev-vdW-DF2": -1.09, "r²SCAN+rVV10": -1.19, "optB88-vdW": -1.23, "RPBE": -0.5}, "in_rev-vdW-DF2": {"copies_by_their_bonds": {"N to 4 Al": 5, "N to 2 Al and 1 Cu": 2, "N to 3 Al and 1 Cu": 1, "N to 2 Al and 2 Cu": 1}, "bonds_to_the_slab_Å": {"N–Al": "1.79 to 1.99", "N–Cu": "1.85 to 2.29"}, "to_the_nearest_other_copy_Å": "2.71 to 3.21", "copies_under_a_slab_atom": 3, "mean_bader_charge_e": -2.23, "work_function_eV": 4.39, "largest_move_of_a_slab_atom_Å": 1.59, "the_last_copy_is_bonded": "N to 2 Al and 1 Cu", "the_last_copy's_wavenumbers_cm-1": "398 554 686", "structure_Å": "N 8.36 4.29 -0.71; N 6.68 2.19 -0.98; N 0.11 8.86 -0.22; N 0.76 2.24 -1.09; N 6.31 8.86 -0.22; N 2.92 4.44 -0.18; N 6.16 5.87 0.79; N 9.27 9.74 0.21; N 0.35 5.93 0.81"}}, {"copies": 12, "per_nm²": 8.5, "mean_of_all_copies_eV": {"rev-vdW-DF2": -1.03, "r²SCAN+rVV10": -1.14, "optB88-vdW": -1.16, "RPBE": -0.52}, "in_rev-vdW-DF2": {"copies_by_their_bonds": {"N to 2 Al and 1 Cu": 6, "N to 4 Al": 4, "N to 3 Al and 1 Cu": 2}, "bonds_to_the_slab_Å": {"N–Al": "1.79 to 2.06", "N–Cu": "1.86 to 1.98"}, "to_the_nearest_other_copy_Å": "2.84 to 3.39", "copies_under_a_slab_atom": 4, "mean_bader_charge_e": -2.16, "work_function_eV": 4.54, "largest_move_of_a_slab_atom_Å": 1.52, "the_last_copy_is_bonded": "N to 2 Al and 1 Cu", "the_last_copy's_wavenumbers_cm-1": "387 496 711", "structure_Å": "N 6.29 8.66 -0.29; N 0.20 8.77 -0.23; N 0.86 1.47 0.05; N 9.82 6.78 0.67; N 9.68 1.75 0.89; N 6.65 5.81 0.89; N 0.83 5.92 0.70; N 8.52 4.18 -0.68; N 6.59 2.10 -0.67; N 3.80 7.24 1.06; N 3.33 4.32 0.03; N 1.27 11.77 0.65"}}, {"copies": 15, "per_nm²": 10.7, "mean_of_all_copies_eV": {"rev-vdW-DF2": -1.04, "r²SCAN+rVV10": -1.16, "optB88-vdW": -1.16, "RPBE": -0.5}, "in_rev-vdW-DF2": {"copies_by_their_bonds": {"N to 4 Al": 6, "N to 3 Al and 1 Cu": 5, "N to 2 Al and 1 Cu": 3, "N to 2 Al and 2 Cu": 1}, "bonds_to_the_slab_Å": {"N–Al": "1.78 to 2.17", "N–Cu": "1.88 to 2.26"}, "to_the_nearest_other_copy_Å": "2.64 to 3.20", "copies_under_a_slab_atom": 5, "mean_bader_charge_e": -2.18, "work_function_eV": 4.16, "largest_move_of_a_slab_atom_Å": 1.51, "the_last_copy_is_bonded": "N to 4 Al", "the_last_copy's_wavenumbers_cm-1": "356 448 650", "structure_Å": "N 6.05 2.45 -2.26; N 0.94 10.44 0.40; N 7.06 4.12 0.04; N 6.83 10.91 0.84; N 3.93 9.32 0.29; N 6.03 9.99 -1.92; N 3.70 5.68 -0.02; N 1.32 3.83 0.95; N -0.59 8.05 -1.22; N 1.03 6.96 0.54; N 0.28 1.06 -0.20; N 9.37 6.18 -0.18; N 6.32 7.61 -0.24; N 9.72 9.87 0.02; N 6.30 0.97 -0.02"}}, {"copies": 16, "per_nm²": 11.4, "mean_of_all_copies_eV": {"rev-vdW-DF2": -1.0, "r²SCAN+rVV10": -1.11, "optB88-vdW": -1.13, "RPBE": -0.46}, "in_rev-vdW-DF2": {"copies_by_their_bonds": {"N to 3 Al and 1 Cu": 6, "N to 2 Al and 1 Cu": 4, "N to 4 Al": 3, "N to 2 Al and 2 Cu": 2, "N to 3 Al": 1}, "bonds_to_the_slab_Å": {"N–Al": "1.78 to 2.12", "N–Cu": "1.85 to 2.29"}, "to_the_nearest_other_copy_Å": "2.63 to 3.15", "copies_under_a_slab_atom": 8, "mean_bader_charge_e": -2.14, "work_function_eV": 4.5, "largest_move_of_a_slab_atom_Å": 1.55, "the_last_copy_is_bonded": "N to 3 Al and 1 Cu", "the_last_copy's_wavenumbers_cm-1": "311 526 680", "structure_Å": "N -0.66 8.23 -0.99; N 6.13 0.41 0.35; N 9.19 9.81 0.12; N 3.47 2.08 -0.06; N 1.23 7.01 0.38; N 0.38 1.55 -0.29; N 4.44 8.59 0.70; N 6.64 2.43 -1.28; N 1.24 4.03 1.17; N 9.83 0.39 0.93; N 6.57 9.86 -1.20; N 3.91 5.38 0.07; N 7.21 4.17 1.12; N 9.63 3.06 -0.62; N 6.73 6.86 -0.46; N -2.44 6.07 0.08"}}, {"copies": 17, "per_nm²": 12.1, "mean_of_all_copies_eV": {"rev-vdW-DF2": -0.99, "r²SCAN+rVV10": -1.11, "optB88-vdW": -1.13, "RPBE": -0.46}, "in_rev-vdW-DF2": {"copies_by_their_bonds": {"N to 3 Al and 1 Cu": 7, "N to 2 Al and 1 Cu": 5, "N to 4 Al": 3, "N to 2 Al and 2 Cu": 1, "N to 3 Al": 1}, "bonds_to_the_slab_Å": {"N–Al": "1.78 to 2.12", "N–Cu": "1.84 to 2.25"}, "to_the_nearest_other_copy_Å": "2.64 to 3.15", "copies_under_a_slab_atom": 7, "mean_bader_charge_e": -2.15, "work_function_eV": 4.52, "largest_move_of_a_slab_atom_Å": 1.67, "the_last_copy_is_bonded": "N to 2 Al and 1 Cu", "the_last_copy's_wavenumbers_cm-1": "454 473 788", "structure_Å": "N 9.73 3.08 -0.62; N 9.21 9.85 0.11; N 4.03 5.52 0.45; N 3.66 2.69 -0.38; N 0.27 10.77 0.74; N 1.27 7.07 0.49; N 6.84 12.07 0.90; N 9.70 6.09 0.09; N 6.61 9.87 -1.24; N 7.34 4.15 1.17; N 6.75 2.44 -1.28; N 11.46 8.25 -0.93; N 4.50 8.72 0.74; N 6.79 6.91 -0.38; N 3.10 12.08 0.34; N 0.50 1.59 -0.26; N 1.33 4.06 1.17"}}], "denser_layers": "With 18 copies PET-MAD's relaxations left no such layer: two copies came within bonding distance (56 starts); one of the slab's atoms left its site (8 starts). DFT didn't try that count. So the last row is where the search ended, and a real layer may saturate before or after it.", "unevenness": "In rev-vdW-DF2 these counts lie above patches of a thinner and a denser layer: 3 (0.18 eV a cell), 12 (0.43 eV a cell). Either the copies gather into islands, or the denser layer rebuilds the face, or the cell or the search missed a lower arrangement.", "lower_structures": ["In rev-vdW-DF2, with 3 in the cell, a start in which one of the slab's atoms left its site ended 0.55 eV a cell lower, so that layer is at best metastable."], "doubts": ["Some of these results are doubtful; see the notes after them."], "notes_on_the_results": {"doubts": ["With 1, 3, 6, 9, 12, 15, 16, 17 in the cell, atoms of the slab move by up to 1.7 Å, which the listed structures don't show. So those energies include a lifting of atoms or a rebuilding of the face, which wasn't searched for itself. They can lie several eV a cell above the lowest, so no further copy's energy is listed between such a row and the next."]}, "run_times": ["a search for a fragment's layers with the learned potential PET-MAD (90 atoms): 3,063 s on 16 vCPUs (AMD EPYC).", "anneals by molecular dynamics, and relaxations with a learned potential, and not DFT, 8 runs (73 to 89 atoms): 96 to 135 s each on one shared H100.", "relaxations with a learned potential, and not DFT, 8 runs (73 to 89 atoms): 1 to 2 s each on one shared H100.", "rev-vdW-DF2 relaxation of a slab in our DFT code, 29 runs (72 to 89 atoms): 44 to 230 s each on 16 vCPUs (AMD EPYC, Intel Xeon).", "rev-vdW-DF2 single point on a slab in our DFT code, with a search for lower electronic states, 10 runs (72 to 89 atoms): 18 to 553 s each on 16 vCPUs (AMD EPYC, Intel Xeon).", "r²SCAN+rVV10 single point on a slab in our DFT code, with a search for lower electronic states, 9 runs (72 to 89 atoms): 108 to 614 s each on 16 vCPUs (AMD EPYC, Intel Xeon).", "optB88-vdW single point on a slab in our DFT code, with a search for lower electronic states, 9 runs (72 to 89 atoms): 28 to 117 s each on 16 vCPUs (AMD EPYC, Intel Xeon).", "RPBE single point on a slab in our DFT code, with a search for lower electronic states, 9 runs (72 to 89 atoms): 21 to 53 s each on 16 vCPUs (AMD EPYC, Intel Xeon).", "rev-vdW-DF2 force constants of an adsorbate by finite differences in our DFT code, 8 runs (73 to 89 atoms): 67 to 257 s each on 16 vCPUs (AMD EPYC, Intel Xeon)."]}